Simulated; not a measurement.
{"formula": "Pd7CuSb2", "space_group": "I4/mmm", "property": "orbital make-up of the electronic states", "method": {"name": "r²SCAN, with Löwdin's projections of the states", "program": "our DFT code", "known_error": "In our tests on 61 crystals, our DFT code and VASP agreed within 0.05 eV on a centre and 1 point on a share nine times in ten, but another choice of orbitals often changes a share by 10 to 60% of itself, and typically moves a centre by 0.1 eV, or by 0.3 for an early metal's d and 0.7 for a metal's p."}, "notes": ["Our DFT code projects the states on free atoms' orbitals, made orthogonal by Löwdin's method, and our own script averages over energy, so counts and shares are approximate.", "A shell's centre is the mean energy of the middle 80% of its filled states, over all its element's atoms, and its marks are the means around their 10% and 90% points. Its count includes its share of the bonds, so a formally empty shell has one too.", "Energies are from the Fermi level, and states are counted down to −12 eV, or −17 for Sb 5s and Sb 5p. A shell may have gaps between its marks, so its centre is a mean and needn't be a level. Weight in a distant band can pull a mark far out, and the centre too.", "Densities of states are of both spins, and are converged to about 5%, except beside narrow peaks and in dips. Those at the Fermi level are averaged over about 0.1 eV, so beside a steep edge they take in its tail.", "The rest of the states lies in shells that aren't named, such as most elements' outer s, or in no orbital, as between the atoms. Most metals' empty p shells aren't projected on, so their neighbours' counts and shares take in part of that weight.", "These states are calculated without spin–orbit coupling, which would split Sb 5p."], "structure": {"cell": {"a": 3.982, "c": 21.656}, "sites": [["Pd", "2a", 0, 0, 0], ["Pd", "4d", 0, 0.5, 0.25], ["Pd", "8g", 0, 0.5, 0.0863], ["Cu", "2b", 0, 0, 0.5], ["Sb", "4e", 0, 0, 0.1659]], "relaxed_in": "r²SCAN", "starting_structure": "a calculated one from the Alexandria database"}, "values": {"filled_shells": {"Pd 4d": {"electrons_per_atom": 9.4, "centre_eV": -2.92, "lower_mark_eV": -4.9, "upper_mark_eV": -1.0}, "Cu 3d": {"electrons_per_atom": 9.8, "centre_eV": -1.96, "lower_mark_eV": -3.5, "upper_mark_eV": -0.9}, "Sb 5s": {"electrons_per_atom": 1.6, "centre_eV": -10.2, "lower_mark_eV": -11.2, "upper_mark_eV": -3.3}, "Sb 5p": {"electrons_per_atom": 3.2, "centre_eV": -4.28, "lower_mark_eV": -5.9, "upper_mark_eV": -0.9}}, "states_at_the_fermi_level_per_eV_per_atom": 0.35, "mean_states_per_eV_per_atom_in_ranges_from_the_fermi_level": {"−1.5 to 0 eV": 1.09, "−0.3 to 0 eV": 0.44, "0 to 0.3 eV": 0.39, "0 to 1.5 eV": 0.35}, "shares_at_the_fermi_level_percent": {"Pd 4d": 47, "Sb 5p": 24, "Cu 3d": 7, "Sb 5s": 3, "the rest": 19}, "states_at_the_fermi_level_per_eV_per_atom_of_its_element": {"Pd 4d": 0.24, "Cu 3d": 0.25, "Sb 5s": 0.059, "Sb 5p": 0.42}}, "ground_state": {"method": "r²SCAN", "program": "our DFT code", "energy_above_hull_meV_per_atom": 86, "magnetic_order": "none"}, "notes_on_the_results": {"notes": ["Within 1.5 eV of the Fermi level the density of states, per eV and atom and averaged over about 0.1 eV, is highest (1.99) at −1.00 eV. Within 1.5 eV of the Fermi level it is lowest (0.22) at +1.20 eV."]}, "run_times": {"this_property": ["Our DFT code, r²SCAN single point with density of states (10 atoms, 9×9×9 k-mesh, 17×17×17 k-mesh for the density of states): 65 s on 16 vCPUs (Intel Xeon)."]}}